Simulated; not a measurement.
{"formula": "Ca2PtGe3", "space_group": "P6/mmm", "property": "core-level shift in X-ray photoemission", "of": {"line": "Ca 2p", "reference": "calcium, in space group 225"}, "method": {"name": "r²SCAN without spin–orbit coupling, with a core electron lifted to the Fermi level on one atom in a supercell of 108 atoms, and the valence electrons relaxed (ΔSCF). Our own script subtracts the reference crystal's result", "program": "VASP 6.6.1", "known_error": "In our tests on 43 lines of metals it missed the measured shifts by 0.3 eV on average, and Pd's and Pt's in intermetallics were about 0.6 too high."}, "notes": ["The sites of Ca are numbered as the structure lists them, and a value without a site is the mean over its atoms.", "A positive shift is a higher binding energy than the reference's. The initial-state part is from the level's depth in the ground state, and the screening part is positive where the hole is screened less well than in the reference. Satellites, vibrations and surfaces are left out.", "The level's depth is from the crystal's own cell, and the screening part from two runs of the supercell with the same settings, with the hole and without. There the hole's atom is a species of its own, and the others may have softer PAW files.", "The reference was calculated at its measured structure."], "values": {"binding_energy_from_the_fermi_level_eV": 345.7, "binding_energy_shift_eV": -0.5, "initial_state_part_eV": -1.12, "screening_part_eV": 0.61, "binding_energy_from_the_fermi_level_by_site_eV": {"Ca1": 345.49, "Ca2": 345.77}, "binding_energy_shift_by_site_eV": {"Ca1": -0.71, "Ca2": -0.43}, "initial_state_part_by_site_eV": {"Ca1": -1.12, "Ca2": -1.11}, "screening_part_by_site_eV": {"Ca1": 0.41, "Ca2": 0.68}, "counted_from": "the Fermi level", "reference_counted_from": "the Fermi level"}, "structure": {"cell": {"a": 8.456, "c": 4.23}, "sites": [["Ca", "1a", 0, 0, 0], ["Ca", "3f", 0.5, 0, 0], ["Pt", "2d", "1/3", "2/3", 0.5], ["Ge", "6m", 0.1672, 0.3344, 0.5]], "relaxed_in": "r²SCAN", "starting_structure": "a calculated one from the Open Quantum Materials Database"}, "ground_state": {"method": "r²SCAN", "program": "our DFT code", "energy_above_hull_meV_per_atom": 0, "magnetic_order": "none"}, "run_times": {"this_property": ["VASP, r²SCAN ground state with its core levels, 2 runs: 11 s (1 atom, 17×17×17 k-mesh) and 2.5 min (12 atoms, 432 k-points) on 16 vCPUs.", "VASP, r²SCAN ΔSCF core-level binding energy from a ground state and a core-hole run, 3 runs (3×3×3 k-mesh): from 15 min (27 atoms) to 67 min (108 atoms) on 16 vCPUs (AMD EPYC), summing to 2.4 h.", "Together these used 39 vCPU-hours.", "Its runs, timed or not, include those on its reference."]}}